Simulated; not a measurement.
{"material": "amorphous N₃₆C₃₅Si₂₉ at 2.783 g/cm³", "nominal_atomic_percent": {"C": 35.0, "N": 36.0, "Si": 29.0}, "how_its_cells_were_made": "Learned potentials (NEPs) cooled 6 melts of about 100 atoms (starting temperature 4000 to 4600 K) at 8.8 to 10 K/ps, at the stated density. Of several coolings of each, the amorphous one of lowest energy was annealed by the learned potential PET-MAD. The amorphous ones were 6 from NEP89. VASP, in r²SCAN+rVV10 without spin, then relaxed each glass's atoms at 0 K. Springs hindered gas molecules from forming while it was hot. The density is an input. So fast a quench leaves far more dangling bonds than a real film has, and the composition may really crystallise or unmix.", "cell": "Number 3 of 6. One cell's values scatter about the glass's.", "atoms_in_the_cell": {"C": 35, "N": 36, "Si": 29}, "structure": {"method": "A learned potential's quench, last relaxed in r²SCAN+rVV10 by our DFT code.", "cubic_cell_side_angstrom": 10.124, "positions_angstrom": {"C": [[7.57, 1.39, 9.23], [4.17, 3.69, 0.82], [5.44, 0.25, 3.86], [6.54, 8.44, 1.77], [9.88, 2.31, 7.26], [8.05, 2.75, 8.94], [3.69, 2.03, 2.44], [0.28, 2.51, 6.01], [9.15, 8.86, 0.97], [4.8, 2.95, 1.82], [8.47, 0.4, 9.52], [8.92, 8.0, 2.05], [8.98, 3.24, 8.03], [6.84, 9.53, 0.94], [0.43, 9.36, 9.24], [5.14, 8.23, 2.22], [2.49, 2.43, 4.7], [0.36, 8.99, 0.48], [8.11, 9.54, 0.35], [5.87, 0.34, 0.49], [7.59, 7.61, 2.29], [0.39, 1.22, 8.03], [1.54, 9.35, 8.3], [1.55, 1.8, 5.53], [6.2, 1.22, 9.59], [2.69, 3.52, 0.85], [2.45, 2.34, 1.78], [3.65, 1.9, 3.93], [4.21, 7.15, 2.05], [4.93, 1.45, 4.36], [4.6, 9.38, 3.08], [1.17, 0.21, 7.24], [1.76, 0.45, 6.03], [9.7, 0.29, 8.9], [2.33, 8.21, 7.74]], "N": [[2.81, 9.73, 5.56], [6.26, 1.08, 6.78], [1.3, 4.68, 8.43], [2.92, 5.01, 3.34], [5.77, 5.23, 8.74], [3.96, 0.34, 8.18], [8.08, 8.74, 6.3], [3.83, 7.3, 4.81], [0.8, 6.02, 1.87], [8.56, 1.84, 2.17], [3.95, 5.61, 6.85], [8.26, 4.69, 2.14], [8.94, 5.71, 9.72], [1.27, 5.14, 5.63], [1.48, 1.79, 9.0], [6.08, 3.86, 6.06], [9.25, 6.27, 7.13], [6.73, 10.03, 4.27], [5.26, 8.65, 6.59], [8.55, 4.9, 4.99], [6.02, 2.83, 2.24], [5.89, 5.49, 3.73], [1.74, 8.63, 2.97], [7.47, 3.5, 9.95], [1.38, 1.47, 1.93], [7.84, 2.31, 4.7], [1.77, 7.09, 7.64], [0.29, 3.52, 3.5], [3.72, 6.32, 1.0], [2.97, 10.0, 0.63], [9.99, 7.36, 4.59], [6.31, 5.76, 0.9], [9.45, 10.1, 4.05], [0.13, 3.56, 0.69], [6.54, 6.49, 6.17], [4.28, 2.99, 7.88]], "Si": [[7.0, 5.84, 2.44], [9.23, 3.34, 4.78], [2.41, 5.3, 1.72], [6.3, 2.27, 5.51], [3.1, 8.75, 4.12], [4.22, 6.13, 3.62], [2.62, 0.49, 9.18], [0.4, 7.44, 2.87], [7.52, 3.14, 1.58], [9.6, 5.1, 1.11], [1.41, 3.39, 9.6], [5.13, 1.6, 8.08], [5.05, 4.35, 7.4], [6.6, 9.66, 6.06], [7.76, 7.22, 7.25], [2.21, 5.53, 7.11], [1.77, 4.11, 4.28], [3.75, 9.28, 7.0], [4.89, 5.26, 0.15], [9.82, 5.94, 5.55], [9.2, 8.82, 5.02], [6.84, 5.13, 5.2], [4.32, 0.34, 1.54], [0.02, 2.54, 2.09], [4.88, 6.99, 6.18], [7.24, 5.23, 9.69], [9.67, 5.05, 8.29], [8.14, 0.95, 3.69], [1.59, 9.75, 1.64]]}}, "density": {"method": "It's an input.", "g_per_cm3": 2.78}, "pressure": {"method": "The static pressure at that density, in r²SCAN+rVV10 by our DFT code.", "known_error": "It was within 1.5 GPa of VASP's in 19 films. It depends on the quench, and isn't a prediction of a deposited film's stress.", "gpa": -1.1}, "thermal_conductivity": {"method": "Calculated by the harmonic theory of Allen and Feldman, in r²SCAN+rVV10 without spin, by our plane-wave PAW DFT code. That relaxed the cell's atoms again at its volume, to 0.003 eV/Å, and found its force constants by perturbation theory, at 500 eV and the k-point (¼, ¼, ¼). They were interpolated to 4×4×4 wavevectors. The long-ranged forces of the Born charges are left out in this cell, where the filled and empty levels at that k-point, which may be a defect's, lie within 0.5 eV, and the levels there are smeared by 0.05 eV. A mode's diffusivity sums its couplings to the others by the heat flux, and we gave that sum's delta function a Gaussian's standard deviation of 2.1 meV, which is four spacings of the lower half of the modes. The modes have Bose–Einstein statistics, and the structure is frozen at every temperature. Anharmonicity, the long free paths of sound waves, any electrons' heat and a film's interfaces are left out.", "known_error": "It failed its check, and can read far too low. For 17 films of silicon nitride, silicon and carbon at room temperature, it gave a median 0.7 of the measured value, and 0.4 to 1.0 for eight in ten. It told them apart no better than one constant does. Hydrogenated silicon came out at a third of the measured value, and a bulk diamond-like carbon at under a tenth. Three carbon films read 0.8 to 1.5 at room temperature, and 0.4 to 0.9 at 100 K.", "cautions": ["Some of these results are doubtful; see the notes after them."], "at_300_k_w_per_m_k": 1.31, "along_x_y_and_z_at_300_k_w_per_m_k": [1.53, 1.26, 1.14], "by_temperature_w_per_m_k": {"100 K": 0.471, "150 K": 0.773, "200 K": 1.01, "250 K": 1.18, "300 K": 1.31, "400 K": 1.48, "500 K": 1.58, "600 K": 1.64}, "notes_on_the_results": {"cautions": ["In this cell, halving or doubling the Gaussian changes the value at 100 K by 18%."]}}, "run_times": ["r²SCAN+rVV10 relaxation, perturbation theory and Allen–Feldman sums in our DFT code (100 atoms): 437 s on 16 vCPUs (AMD EPYC)."]}